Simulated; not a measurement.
{"formula": "Ba4Ta2O9", "space_group": "P6_3/m", "property": "vacancy", "of": {"defect": "Ta vacancy", "charge": 0}, "method": {"name": "r²SCAN supercell, relaxed in a fixed cell", "program": "dft", "known_error": "In 25 pure metals the vacancy's energy was 0.3 eV from the measured one on average and up to 1.1 eV off, and five vacancies other than O's in compounds with a gap were 0.2 to 1.1 eV too low; no alloy or metallic compound was checked, and of magnetic compounds only two oxides, whose O vacancies were 0.3 and 0.9 eV too high."}, "notes": ["It is in a supercell of 90 atoms that repeats every 10.6 Å.", "In the compound the chemical potential of Ta is at most its element's, and wherever it is lower, the vacancy costs less by as much.", "Only the neutral defect was calculated, though in a crystal with a gap a charged one may cost less.", "The values leave out spin–orbit coupling.", "The remaining notes are on the crystal's structure and ground state.", "In a wide-gap oxide of Ti, V, Nb, Ta, Mo or W, the gap in r²SCAN is typically 0 to 15% below the measured edge of absorption, by our tests."], "caution": "Some of these results are doubtful; see the notes after them.", "values": {"formation_energy_with_its_atom_put_in_its_element_eV": 13.93, "the_same_with_no_atom_moved_eV": 18.6, "element_as": "bcc Ta (space group Im-3m)", "change_of_net_moment_muB": 1.0}, "structure": {"cell": {"a": 6.095, "c": 16.527}, "sites": [["Ba", "2a", 0, 0, 0.25], ["Ba", "2b", 0, 0, 0], ["Ba", "4f", "1/3", "2/3", 0.1336], ["Ta", "4f", "1/3", "2/3", 0.6596], ["O", "6h", 0.4739, 0.046, 0.25], ["O", "12i", 0.1089, 0.3562, 0.6084]], "relaxed_in": "r²SCAN", "starting_structure": "a calculated one from the Materials Project"}, "ground_state": {"method": "r²SCAN", "program": "dft", "energy_above_hull_meV_per_atom": 0, "magnetic_order": "none"}, "notes_on_the_results": {"notes": ["Relaxing moves the nearest atoms: 6 O by between 0.46 Å inwards and 0.43 Å outwards. That counts only the distance from the site, and the whole move is up to 1.80 Å. The distances that shorten by 0.4 Å or more, to under 3.6 Å, are 2 O–O from 2.93 to 1.35 Å, 2 Ba–O from 4.34 to 3.04 Å, 1 Ba–O from 4.65 to 3.05 Å, 1 Ba–O from 4.34 to 3.38 Å, 1 Ba–O from 4.65 to 3.45 Å, 1 O–O from 2.93 to 2.23 Å and 6 more, which may include new bonds.", "The crystal's gap in r²SCAN is 4.59 eV, and the vacancy leaves 6.0 electrons in it, about 0.4 eV above the valence band, and 1.0 empty states in it, about 0.8 eV above the valence band. Further empty levels lie down to about 0.2 eV under the conduction band, and further filled levels lie up to about 0.2 eV above the valence band.", "Many real oxides, nitrides and halides trap a hole on one or two anions beside a cation's vacancy, and a functional without exact exchange tends to spread it. So such a vacancy's empty levels may lie much deeper in the gap, and nothing here shows that it is a shallow acceptor.", "A learned potential (PET-OMat) gave DFT its first guess. It also pushed the atoms around this vacancy to look for other minima, and the lowest that it reached in that way led DFT to the form that counts. Such a search can miss a still lower one. Six further starting structures for DFT had a new bond or two between the vacancy's anions. Those gave no clearly lower form. Also relaxed: the same site from a starting structure with bonded anions, 0.06 eV higher (its largest move is O's 2.21 Å, its shortest new contact is O–O at 1.33 Å and its highest filled level lies about 0.5 eV above the valence band); the same site from a starting structure with bonded anions, 0.94 eV higher (its largest move is O's 1.50 Å, its shortest new contact is O–O at 1.36 Å and its highest filled level lies about 0.8 eV above the valence band); the same site from a starting structure with bonded anions, 1.07 eV higher (its largest move is O's 1.95 Å, its shortest new contact is O–O at 1.32 Å and its highest filled level lies about 0.6 eV above the valence band); the same site from a starting structure with bonded anions, 2.28 eV higher; the same site from a starting structure with bonded anions, 2.53 eV higher; the same site from the undistorted crystal, 4.02 eV higher."]}, "run_times": {"this_property": ["The learned potential PET-OMat, relaxations of a supercell with a vacancy (89 atoms, 1 defect position): 4.7 min on 16 vCPUs (AMD EPYC).", "r²SCAN relaxation in a fixed cell, 17 runs (2×2×2 k-mesh): from 75 s (89 atoms, spin-polarised, 8 steps) to 6.3 min (89 atoms, spin-polarised, 19 steps) on 16 vCPUs (AMD EPYC), summing to 57 min.", "r²SCAN single point, 19 runs (89 atoms, spin-polarised): from 40 s (2×2×2 k-mesh) to 3.0 min (18 k-points) on 16 vCPUs (AMD EPYC), summing to 32 min.", "r²SCAN single point, 2 runs (30 atoms): 21 s (24 k-points) and 27 s (54 k-points) on 4 vCPUs (AMD EPYC).", "Together these used 25 vCPU-hours.", "Its runs, timed or not, include those on the perfect crystal, but not any shared ones behind its element's energy."]}}